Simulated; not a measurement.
{"layers_of": "N", "formula": "N", "series": "Only the coverage changes.", "face": "CsCl-type RuSi(110)", "about": "Part of a network of reactions for the thermal atomic layer deposition of RuSi on itself. The slab was cut from the crystal at rev-vdW-DF2's lattice (a = 2.931 Å), and is 6.3 Å thick, with its lowest 50% of atoms held and Ru and Si outermost. In rev-vdW-DF2 it had the lowest surface energy of 8 endings of 5 low-index faces that aren't polar, each in its smallest cell, at chemical potentials midway between those of the film's equilibria with its two neighbouring solids. In rev-vdW-DF2's tests of this slab with Cl, CO and an adatom, a finer k-mesh than the energies' moved an energy of adsorption by up to 0.03 eV (1.5%), a wider cell (where the site was the same) by 0.02 eV (1.1%), and more held layers by 0.04 eV (2.2%), where the percentages are of those energies' mean size. The film is taken to be this form of the crystal, though it may grow in another, or be amorphous.", "method": "Plane-wave PAW DFT in our DFT code. rev-vdW-DF2 made the structures and vibrations, from starts that learned potentials proposed, and r²SCAN+rVV10, optB88-vdW and RPBE are single points on those structures. optB88-vdW is close kin to rev-vdW-DF2, so their agreement shows little. RPBE has no dispersion, so it binds large fragments too weakly, to the slab and to each other. A star marks what is adsorbed. Energies are electronic, with no zero-point energy unless they say so. PET-MAD ran with D3 dispersion. The slab is Ru32Si32, with its lowest 32 atoms held, in a cell of 0.97 nm² by 22.5 Å, with a dipole correction. Its k-mesh is 2×2 shifted for structures and 3×3 for energies, which are extrapolated from a Gaussian smearing of 0.2 eV. Each energy had a search for lower electronic states. rev-vdW-DF2's also tested for a magnet, and the other methods have spin only where it found one. Each layer is the lowest that was found with every copy whole and touching the slab, and with no atom of the slab over about 1.8 Å from its site. It has to repeat with the cell, so an order that doesn't fit is missed. Copies may not come within bonding distance, of about 1.25 single bonds, except by metal, Si or B atoms, or as bare P. Nothing here tests a layer against breaking up, or against a compound of the film.", "known_errors": ["Against 9 binding energies of H, O and small molecules on Ru, Rh and Ir, derived from measurements, the mean absolute error was 0.33 eV (29% of the mean size) in rev-vdW-DF2, 0.49 (43%) in r²SCAN+rVV10, 0.33 (29%) in optB88-vdW and 0.29 (25%) in RPBE. In rev-vdW-DF2, all of them were too strong. RPBE's error is mostly that of NH₃ and two alkanes, which it binds too weakly or not at all. In rev-vdW-DF2, 7 differences between them of over 0.2 eV (0.61 on average) were 25% off, and 100% had the right sign. So rev-vdW-DF2 missed our pass mark (0.2 eV and 25%, with differences under 50% off and 85% right in sign). Trends between faces are barely tested. No measured case had a halogen, a precursor or a large ligand, or was on Mo or a compound.", "Against the 7 densest layers seen in vacuum on Ru and Rh, the mean absolute error was 0.10 of a layer (17% of the mean size) in rev-vdW-DF2, 0.14 (23%) in r²SCAN+rVV10, 0.10 (17%) in optB88-vdW and 0.08 (14%) in RPBE. Ours end where one more molecule binds by under 30 kT, partly at assumed temperatures, and Cl's and Br's were 56% and 31% too dense in rev-vdW-DF2, though slow sticking may limit the measured ones. Against 2 measured falls of binding with coverage on Ru, the mean absolute error was 0.18 eV (41% of the mean size) in rev-vdW-DF2, 0.15 (34%) in r²SCAN+rVV10, 0.18 (40%) in optB88-vdW and 0.07 (16%) in RPBE. So rev-vdW-DF2 met our pass mark (20% in the layers, and 0.2 eV and 50% in the falls). No measured case was of a large ligand, or on Mo or a compound.", "For 42 random fragments and faces, a search twice as long from another seed differed by 0.010 eV a copy on average over 216 counts (4% of their mean change with coverage), and 0.24 at worst, where no atom of the slab had moved by over 0.8 Å. Where one had, it was 0.037 eV a copy on average over 69 counts (11% of their mean change with coverage), and 0.23 at worst.", "In 54 random cases with no spin in the narrower cells, VASP's r²SCAN+rVV10 gave the changes in a copy's mean energy with coverage within 0.011 eV of this program's on average (2.4% of their mean size), and 0.05 eV at worst."], "search": "At each count the learned potential PET-MAD began 64 to 96 relaxations, of ordered and random arrangements and of changes to the lowest. Another learned potential also ranked the lowest, with short anneals. DFT relaxed up to 4 of each count, and a lower one may exist.", "reaction": "½ N2(g) → N*", "how_to_read": "A further copy's energy is the mean for those added since the row before. Structures have z from the clean slab's highest atom. Only the last listed copy vibrates, with everything else still, and it needn't be a typical one.", "clean_face_in_rev-vdW-DF2": {"sides_Å": [[10.15, 0.0], [-3.38, 9.57]], "repeats_of_its_smallest_cell": 8, "work_function_eV": 5.14, "highest_atoms_Å": "Si 6.77 5.98 -2.09; Si 1.69 5.98 -2.09; Si 5.08 3.59 -2.09; Si 8.46 1.20 -2.09; Si 0.00 3.59 -2.09; Si 3.38 1.20 -2.09; Si 3.38 8.38 -2.09; Si -1.69 8.37 -2.09; Ru 4.23 5.98 -2.18; Ru -0.85 5.98 -2.18; Ru 2.54 3.59 -2.18; Ru 5.92 1.20 -2.18; Ru 7.61 3.59 -2.18; Ru 0.85 1.20 -2.18; Ru 0.85 8.37 -2.18; Ru 5.92 8.37 -2.18; Si 5.08 7.18 0.00; Si 0.00 7.18 0.00; Si 3.39 4.79 0.00; Si 6.77 2.39 0.00; Si -1.69 4.79 0.00; Si 1.69 2.39 0.00; Si 5.08 0.00 0.00; Si 0.00 0.00 0.00; Ru 5.92 4.79 -0.15; Ru 0.85 4.79 -0.15; Ru 4.23 2.39 -0.15; Ru 7.62 0.00 -0.15; Ru -0.85 2.39 -0.15; Ru 2.54 0.00 -0.15; Ru 2.54 7.18 -0.15; Ru -2.54 7.18 -0.15"}, "layers": [{"copies": 1, "per_nm²": 1.0, "each_further_copy_eV": {"rev-vdW-DF2": -0.11, "r²SCAN+rVV10": -0.17, "optB88-vdW": -0.09, "RPBE": 0.44, "range": "0.61 eV, 301% of their mean size (0.08 eV without RPBE)", "signs": "differ, but only by RPBE's"}, "in_rev-vdW-DF2": {"copies_by_their_bonds": {"N to 2 Ru and 1 Si": 1}, "bonds_to_the_slab_Å": {"N–Ru": "1.98", "N–Si": "1.73"}, "mean_bader_charge_e": -1.38, "work_function_eV": 5.21, "largest_move_of_a_slab_atom_Å": 0.39, "the_last_copy's_wavenumbers_cm-1": "458 481 669", "structure_Å": "N -0.73 4.10 0.84"}}, {"copies": 4, "per_nm²": 4.1, "each_further_copy_eV": {"rev-vdW-DF2": 0.01, "r²SCAN+rVV10": -0.05, "optB88-vdW": -0.04, "RPBE": 0.47, "range": "0.52 eV, 365% of their mean size (0.06 eV without RPBE)", "signs": "differ, but only by RPBE's"}, "mean_of_all_copies_eV": {"rev-vdW-DF2": -0.02, "r²SCAN+rVV10": -0.08, "optB88-vdW": -0.05, "RPBE": 0.46}, "in_rev-vdW-DF2": {"copies_by_their_bonds": {"N to 2 Ru and 2 Si": 2, "N to 2 Ru and 1 Si": 2}, "bonds_to_the_slab_Å": {"N–Ru": "1.99 to 2.34", "N–Si": "1.73 to 1.76"}, "to_the_nearest_other_copy_Å": "3.11 to 5.28", "mean_bader_charge_e": -1.6, "work_function_eV": 5.36, "largest_move_of_a_slab_atom_Å": 0.56, "the_last_copy_is_bonded": "N to 2 Ru and 1 Si", "the_last_copy's_wavenumbers_cm-1": "445 476 663", "structure_Å": "N 0.79 1.12 1.09; N 2.59 3.66 1.09; N 2.59 8.94 0.83; N 7.56 5.42 0.83"}}, {"copies": 6, "per_nm²": 6.2, "mean_of_all_copies_eV": {"rev-vdW-DF2": -0.06, "r²SCAN+rVV10": -0.16, "optB88-vdW": -0.11, "RPBE": 0.39}, "in_rev-vdW-DF2": {"copies_by_their_bonds": {"N to 1 Ru and 2 Si": 3, "N to 2 Ru and 1 Si": 2, "N to 2 Ru and 2 Si": 1}, "bonds_to_the_slab_Å": {"N–Ru": "1.98 to 2.37", "N–Si": "1.71 to 1.74"}, "to_the_nearest_other_copy_Å": "2.93 to 3.03", "mean_bader_charge_e": -1.71, "work_function_eV": 5.84, "largest_move_of_a_slab_atom_Å": 0.82, "the_last_copy_is_bonded": "N to 2 Ru and 1 Si", "the_last_copy's_wavenumbers_cm-1": "443 503 676", "structure_Å": "N 5.90 1.21 0.95; N 7.97 3.39 1.35; N 1.16 8.11 1.35; N -0.17 5.51 1.67; N -2.47 8.93 0.79; N 5.99 6.54 0.79"}}, {"copies": 8, "per_nm²": 8.2, "mean_of_all_copies_eV": {"rev-vdW-DF2": -0.04, "r²SCAN+rVV10": -0.13, "optB88-vdW": -0.09, "RPBE": 0.43}, "in_rev-vdW-DF2": {"copies_by_their_bonds": {"N to 2 Ru and 1 Si": 4, "N to 2 Ru and 2 Si": 2, "N to 1 Ru and 2 Si": 2}, "bonds_to_the_slab_Å": {"N–Ru": "1.92 to 2.39", "N–Si": "1.68 to 1.74"}, "to_the_nearest_other_copy_Å": "2.77 to 3.35", "copies_under_a_slab_atom": 1, "mean_bader_charge_e": -1.63, "work_function_eV": 5.86, "largest_move_of_a_slab_atom_Å": 1.62, "the_last_copy_is_bonded": "N to 2 Ru and 1 Si", "the_last_copy's_wavenumbers_cm-1": "454 497 685", "structure_Å": "N 5.94 1.06 1.12; N 7.75 3.61 1.12; N 1.67 7.94 1.89; N -0.16 5.35 1.89; N -0.91 7.82 0.88; N 6.04 6.48 0.79; N 2.57 5.36 0.88; N 2.67 1.71 0.79"}}, {"copies": 10, "per_nm²": 10.3, "mean_of_all_copies_eV": {"rev-vdW-DF2": 0.03, "r²SCAN+rVV10": -0.06, "optB88-vdW": -0.03, "RPBE": 0.51}, "in_rev-vdW-DF2": {"copies_by_their_bonds": {"N to 1 Ru and 2 Si": 6, "N to 2 Ru and 1 Si": 2, "N to 2 Ru and 2 Si": 1, "N to 3 Ru and 2 Si": 1}, "bonds_to_the_slab_Å": {"N–Ru": "1.93 to 2.48", "N–Si": "1.71 to 1.87"}, "to_the_nearest_other_copy_Å": "2.74 to 3.13", "copies_under_a_slab_atom": 1, "mean_bader_charge_e": -1.75, "work_function_eV": 6.07, "largest_move_of_a_slab_atom_Å": 1.33, "the_last_copy_is_bonded": "N to 2 Ru and 1 Si", "the_last_copy's_wavenumbers_cm-1": "311 547 829", "structure_Å": "N 1.13 0.51 1.26; N 5.59 8.16 0.94; N 2.28 3.30 1.22; N 3.64 5.95 1.18; N 6.63 4.05 1.78; N 7.63 1.66 0.66; N 5.03 1.30 1.55; N 0.76 8.26 0.05; N -1.50 6.49 1.50; N -0.83 3.92 0.79"}}, {"copies": 12, "per_nm²": 12.3, "mean_of_all_copies_eV": {"rev-vdW-DF2": 0.04, "r²SCAN+rVV10": -0.05, "optB88-vdW": -0.04, "RPBE": 0.52}, "in_rev-vdW-DF2": {"copies_by_their_bonds": {"N to 1 Ru and 2 Si": 8, "N to 2 Ru and 1 Si": 4}, "bonds_to_the_slab_Å": {"N–Ru": "1.91 to 2.22", "N–Si": "1.68 to 1.75"}, "to_the_nearest_other_copy_Å": "2.87 to 2.93", "copies_under_a_slab_atom": 4, "mean_bader_charge_e": -1.69, "work_function_eV": 5.96, "largest_move_of_a_slab_atom_Å": 1.44, "the_last_copy_is_bonded": "N to 2 Ru and 1 Si", "the_last_copy's_wavenumbers_cm-1": "269 537 834", "structure_Å": "N 7.47 1.66 0.66; N 0.70 6.44 0.66; N 5.32 8.19 1.06; N 3.63 5.80 1.07; N 1.94 3.40 1.07; N 0.25 1.01 1.06; N -1.95 6.47 1.85; N 6.51 4.08 1.85; N -0.99 4.05 0.67; N -0.26 8.87 1.85; N 4.82 1.69 1.85; N 2.39 8.83 0.66"}}, {"copies": 13, "per_nm²": 13.4, "mean_of_all_copies_eV": {"rev-vdW-DF2": 0.12, "r²SCAN+rVV10": 0.04, "optB88-vdW": 0.03, "RPBE": 0.6}, "in_rev-vdW-DF2": {"copies_by_their_bonds": {"N to 1 Ru and 2 Si": 6, "N to 2 Ru and 1 Si": 5, "N to 2 Ru and 2 Si": 2}, "bonds_to_the_slab_Å": {"N–Ru": "1.91 to 2.37", "N–Si": "1.67 to 1.78"}, "to_the_nearest_other_copy_Å": "2.73 to 2.94", "copies_under_a_slab_atom": 5, "mean_bader_charge_e": -1.69, "work_function_eV": 6.0, "largest_move_of_a_slab_atom_Å": 1.46, "the_last_copy_is_bonded": "N to 1 Ru and 2 Si", "the_last_copy's_wavenumbers_cm-1": "316 528 942", "structure_Å": "N -1.80 6.66 1.86; N 5.05 1.81 1.95; N 0.07 1.57 1.76; N 4.08 6.00 0.89; N 5.85 8.51 0.89; N 1.93 4.20 1.76; N 7.52 1.81 0.55; N -0.94 4.26 0.52; N 6.66 4.26 1.86; N 2.50 1.82 0.55; N 2.57 8.95 0.64; N 0.80 6.67 0.55; N -0.02 9.00 1.95"}}, {"copies": 14, "per_nm²": 14.4, "mean_of_all_copies_eV": {"rev-vdW-DF2": 0.15, "r²SCAN+rVV10": 0.08, "optB88-vdW": 0.06, "RPBE": 0.64}, "in_rev-vdW-DF2": {"copies_by_their_bonds": {"N to 1 Ru and 2 Si": 6, "N to 2 Ru and 1 Si": 6, "N to 2 Si": 1, "N to 3 Ru and 2 Si": 1}, "bonds_to_the_slab_Å": {"N–Ru": "1.92 to 2.35", "N–Si": "1.66 to 1.86"}, "to_the_nearest_other_copy_Å": "2.71 to 3.15", "copies_under_a_slab_atom": 6, "mean_bader_charge_e": -1.68, "work_function_eV": 5.85, "largest_move_of_a_slab_atom_Å": 1.61, "the_last_copy_is_bonded": "N to 1 Ru and 2 Si", "the_last_copy's_wavenumbers_cm-1": "304 528 957", "structure_Å": "N -1.84 6.68 1.88; N 1.69 4.19 1.93; N 2.49 9.06 0.64; N 3.73 6.59 1.55; N -0.98 4.25 0.57; N 4.18 4.11 0.55; N 5.08 1.79 2.17; N 2.60 1.87 0.55; N 5.85 8.43 0.11; N 7.51 1.81 0.64; N 0.11 1.46 1.55; N 6.70 4.24 2.00; N 0.74 6.69 0.56; N -0.07 9.02 2.01"}}, {"copies": 16, "per_nm²": 16.5, "mean_of_all_copies_eV": {"rev-vdW-DF2": 0.22, "r²SCAN+rVV10": 0.16, "optB88-vdW": 0.13, "RPBE": 0.71}, "in_rev-vdW-DF2": {"copies_by_their_bonds": {"N to 2 Ru and 1 Si": 8, "N to 1 Ru and 2 Si": 8}, "bonds_to_the_slab_Å": {"N–Ru": "1.97 to 2.35", "N–Si": "1.67 to 1.70"}, "to_the_nearest_other_copy_Å": "2.89", "copies_under_a_slab_atom": 8, "mean_bader_charge_e": -1.67, "work_function_eV": 5.88, "largest_move_of_a_slab_atom_Å": 1.55, "the_last_copy_is_bonded": "N to 1 Ru and 2 Si", "the_last_copy's_wavenumbers_cm-1": "274 528 954", "structure_Å": "N 5.75 6.70 0.51; N -2.71 9.10 0.51; N 2.37 9.10 0.51; N 7.44 1.92 0.51; N -0.10 1.87 2.01; N 3.28 6.65 2.01; N -1.79 6.65 2.01; N 4.97 1.87 2.01; N 4.06 4.31 0.51; N 2.37 1.92 0.51; N 6.67 4.26 2.01; N -0.10 9.05 2.01; N -1.02 4.31 0.51; N 0.68 6.70 0.51; N 1.59 4.26 2.01; N 4.97 9.05 2.01"}}], "denser_layers": "With 17 copies PET-MAD's relaxations left no such layer: two copies came within bonding distance (22 starts); one of the slab's atoms left its site (10 starts). DFT didn't try that count. So the last row is where the search ended, and a real layer may saturate before or after it.", "unevenness": "In rev-vdW-DF2 these counts lie above patches of a thinner and a denser layer: 4 (0.16 eV a cell), 10 (0.26 eV a cell), 13 (0.26 eV a cell). Either the copies gather into islands, or the denser layer rebuilds the face, or the cell or the search missed a lower arrangement.", "whether_the_methods_agree_on_further_copies": {"margin_eV": 0.05, "on_each_member's_sign": {"agree": 0, "disagree": 2}, "on_each_pair's_order": {"agree": 0, "disagree": 0, "too_close_to_tell": 1}}, "doubts": ["Some of these results are doubtful; see the notes after them."], "notes_on_the_results": {"doubts": ["With 6, 8, 10, 12, 13, 14, 16 in the cell, atoms of the slab move by up to 1.6 Å, which the listed structures don't show. So those energies include a lifting of atoms or a rebuilding of the face, which wasn't searched for itself. They can lie several eV a cell above the lowest, so no further copy's energy is listed between such a row and the next."]}, "run_times": ["a search for a fragment's layers with the learned potential PET-MAD (84 atoms): 2,569 s on 16 vCPUs (AMD EPYC).", "anneals by molecular dynamics, and relaxations with a learned potential, and not DFT, 9 runs (65 to 80 atoms): 93 to 122 s each on one shared H100.", "relaxations with a learned potential, and not DFT, 9 runs (65 to 80 atoms): 1 to 2 s each on one shared H100.", "rev-vdW-DF2 relaxation of a slab in our DFT code, 31 runs (64 to 80 atoms): 22 to 128 s each on 16 vCPUs (AMD EPYC).", "rev-vdW-DF2 single point on a slab in our DFT code, with a search for lower electronic states, 11 runs (64 to 80 atoms): 13 to 303 s each on 16 vCPUs (AMD EPYC).", "r²SCAN+rVV10 single point on a slab in our DFT code, with a search for lower electronic states, 10 runs (64 to 80 atoms): 57 to 176 s each on 16 vCPUs (AMD EPYC).", "optB88-vdW single point on a slab in our DFT code, with a search for lower electronic states, 10 runs (64 to 80 atoms): 25 to 59 s each on 16 vCPUs (AMD EPYC).", "RPBE single point on a slab in our DFT code, with a search for lower electronic states, 10 runs (64 to 80 atoms): 15 to 41 s each on 16 vCPUs (AMD EPYC).", "rev-vdW-DF2 force constants of an adsorbate by finite differences in our DFT code, 9 runs (65 to 80 atoms): 78 to 106 s each on 16 vCPUs (AMD EPYC)."]}